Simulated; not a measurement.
{"title": "H(g) + Cl* → HCl(g), at a surface C atom on otherwise H-covered 4H-SiC(000-1)", "sort": "abstraction by a radical", "process": "epitaxy on 4H-SiC from the vapour, or its doping, pretreatment or contamination", "equation": "H(g) + Cl* → HCl(g)", "surface": "H-covered 4H-SiC(000-1): the face that ends in C. Each dangling bond bears H, except at the reacting site. The site is two neighbouring top atoms (C and C), of which the first bears Cl and the second H. The step takes place at the first of those two atoms. In the equation, * marks a group on the surface.", "molecules": ["atomic hydrogen"], "series": [{"series": "abstraction by a radical, as the reaction changes (crystal: 4H-SiC; face: (000-1); cover of the other sites: H; other atom's group: H; at a surface C atom)", "what_changes": "the reaction", "here": "H(g) + Cl* → HCl(g)"}, {"series": "abstraction by a radical, as the face changes (reaction: H(g) + Cl* → HCl(g); crystal: 4H-SiC; cover of the other sites: H; other atom's group: H)", "what_changes": "the face", "here": "(000-1), at a surface C atom"}], "method": {"slab": "The slab has 8 atomic layers, and was built at the bulk's r²SCAN+rVV10 lattice constants. Its lowest two layers are held, as is the underside's ending of H. The top's reconstruction and cover were chosen, and weren't tested against others. For this record DFT relaxed all but the 36 held atoms of the slab's 120 (Si₄₈C₄₈H₂₃Cl), in a periodic cell of 10.65 by 10.65 Å at 120° (0.98 nm²) that is 27.5 Å high.", "dft": "Plane-wave PAW DFT in our DFT code, with a cutoff of 510 eV (around which the plane waves fade out), a 2×2 mesh of k-points shifted from Γ by 0.5 and 0.5 of a step, Gaussian smearing of 0.02 eV and a dipole correction. Each gas is one molecule in a box, at the same cutoff. Structures were converged on r²SCAN+rVV10's own forces, to 0.03 eV/Å unless a doubt says otherwise, by our optimiser, in which a learned potential only chooses the next point. Each energy is then a single point with a search for lower electronic states, magnetic ones included. The values in HSE06-D3(BJ), rev-vdW-DF2, RPBE and ωB97M-V are such single points on r²SCAN+rVV10's structures, and not those methods' own minima or saddles. RPBE has no dispersion term, so can put a state that dispersion binds, as it does a large adsorbed molecule, far too high.", "search": "Paths were searched with the potential PET-MAD (PET-MAD-S 1.6, learned from r²SCAN without spin), with D3(BJ) added. From 1 choice of reacting atoms it relaxed 80 poses with the bonds half made, tried to climb from 1 of them to saddles, and drove the bonds from 10 other starts, and found 10 paths, repeats included. One of the lowest paths was then tried in DFT. Each saddle has a negative curvature in DFT, and was followed down on both sides. A lower path, or another reaction altogether, may exist. Any barrier between the gas and the path's start wasn't searched for in DFT.", "clusters": "A value “on a cluster” is the slab's in ωB97M-V, plus the named method's less ωB97M-V's on CH10ClSi3, which is cut from each structure around the reacting atoms, with H on its 9 cut bonds. A gas is its own cluster. Those runs are our DFT code's, all-electron and scalar-relativistic, with the functionals in x2c-TZVPPall with added diffuse functions, and with no counterpoise correction. CCSD(T) is on restricted Hartree–Fock orbitals, with a frozen core and frozen natural orbitals, in x2c-TZVPPall, and MP2 adds the step to x2c-QZVPPall with diffuse functions, without extrapolating. Whatever the cluster leaves out, such as most of a molecule's binding by dispersion, stays the hybrid's. As a test of the cut, the change from r²SCAN+rVV10 to ωB97M-V in the reaction energy differs by 0.06 eV between cluster and slab, or 6% of that value.", "zero_point_terms": "They are harmonic, from the vibrations of 6 atoms at and around the reacting bonds, with all the others held. Each is for r²SCAN+rVV10's own states, and needn't suit a method whose value is between others.", "warnings": "The optimiser's points go through the program's interface for dynamics, which can warn of a trajectory's energy whenever the search jumps to an unrelated structure. A real change of electronic state at a given structure shows against its single point, and is then listed as a doubt."}, "known_errors": ["This sort of step missed our check against measurements. Against 3 measured activation energies for an H atom to take hydrogen from silicon or diamond, with zero-point terms added and the lowest of our mechanisms for each, r²SCAN+rVV10 was off by 0.15 eV on average (131% of their mean size), and too low in each. Most of that error is diamond's, as silicon has almost no barrier.", "In 94 random steps of this kind, a second search with two to four times the tries found a path more than 0.1 eV lower, or one with no barrier, in 6, where barriers averaged 1.0 eV. Six slower ones hadn't ended, and neither search can find a mechanism that wasn't among its routes.", "On our structures, mostly of non-metals, VASP's single points repeated 133 of r²SCAN+rVV10's barriers to 0.008 eV on average (1% of their mean size), and 159 reaction energies to 0.012 eV (1%). A finer k-mesh moved such values by under 0.01 eV on average (under 1%), and by 0.17 eV at most.", "Energies are electronic ones, extrapolated to no smearing, with no zero-point, thermal or entropy terms and no spin–orbit coupling. They hold for this slab and coverage, and the slab's size wasn't varied for this case."], "reacting_bonds": {"site_and_mechanism": "the radical bonds to the Cl atom", "bonds_to_form": ["H121–Cl120"], "bonds_to_break": ["C6–Cl120"]}, "outcome": "One saddle was found on the path. The path's largest rise is from the path's end to the products apart.", "values": [{"quantity": "barrier", "definition": "The energy of the saddle less that of the path's start. That minimum lies above the reactants apart in ωB97M-V, so there the rise from the gas is larger.", "eV": {"r²SCAN+rVV10": 0.02, "CCSD(T) on a cluster": 0.18, "HSE06-D3(BJ)": 0.12, "rev-vdW-DF2": 0.01, "RPBE": 0.08, "ωB97M-V": 0.19}, "agreement": "The slab's 4 methods with dispersion span 0.18 eV.", "zero_point_term_to_add_eV": {"r²SCAN+rVV10": -0.01}}, {"quantity": "saddle's energy from the gas", "definition": "The energy of the saddle less that of the reactants apart. It's negative where the saddle lies below the gas's level.", "eV": {"r²SCAN+rVV10": -0.02, "CCSD(T) on a cluster": 0.18, "HSE06-D3(BJ)": 0.11, "rev-vdW-DF2": -0.04, "RPBE": 0.12, "ωB97M-V": 0.24}, "agreement": "The slab's 4 methods with dispersion disagree on the sign, and span 0.28 eV.", "zero_point_term_to_add_eV": {"r²SCAN+rVV10": 0.0}}, {"quantity": "reverse barrier", "definition": "The energy of the saddle less that of the path's end.", "eV": {"r²SCAN+rVV10": 1.1, "CCSD(T) on a cluster": 1.13, "HSE06-D3(BJ)": 1.1, "rev-vdW-DF2": 1.06, "RPBE": 1.32, "ωB97M-V": 1.17}, "agreement": "The slab's 4 methods with dispersion span 0.11 eV, or 10% of r²SCAN+rVV10's value.", "zero_point_term_to_add_eV": {"r²SCAN+rVV10": -0.17}}, {"quantity": "largest rise", "definition": "Each method's own largest rise from one state to a later one, between the reactants and the products, among the states that it calculated. In r²SCAN+rVV10 it's from the path's end to the products apart.", "eV": {"r²SCAN+rVV10": 0.18, "CCSD(T) on a cluster": 0.19, "HSE06-D3(BJ)": 0.21, "rev-vdW-DF2": 0.19, "RPBE": 0.12, "ωB97M-V": 0.24}, "agreement": "The slab's 4 methods with dispersion span 0.06 eV, or 33% of r²SCAN+rVV10's value.", "zero_point_term_to_add_eV": {"r²SCAN+rVV10": -0.03}}, {"quantity": "adsorption energy", "definition": "The energy of the path's start less that of the reactants apart. It's negative where the gas binds, before it reacts. Only places near the reacting sites were searched.", "eV": {"r²SCAN+rVV10": -0.04, "CCSD(T) on a cluster": 0.0, "HSE06-D3(BJ)": 0.0, "rev-vdW-DF2": -0.05, "RPBE": 0.04, "ωB97M-V": 0.05}, "agreement": "The slab's 4 methods with dispersion disagree on the sign, and span 0.10 eV. RPBE, without dispersion, has the opposite sign to r²SCAN+rVV10.", "zero_point_term_to_add_eV": {"r²SCAN+rVV10": 0.01}}, {"quantity": "reaction energy", "definition": "The energy of the products apart less that of the reactants apart. It's negative where the step releases energy. The surface after was relaxed from this path's end, and may not be in its lowest form.", "eV": {"r²SCAN+rVV10": -0.94, "CCSD(T) on a cluster": -0.76, "HSE06-D3(BJ)": -0.77, "rev-vdW-DF2": -0.91, "RPBE": -1.27, "ωB97M-V": -0.74}, "agreement": "The slab's 4 methods with dispersion agree on the sign, and span 0.20 eV, or 21% of r²SCAN+rVV10's value. RPBE, without dispersion, has the same sign as r²SCAN+rVV10.", "zero_point_term_to_add_eV": {"r²SCAN+rVV10": 0.14}}, {"quantity": "reaction energy before anything leaves", "definition": "The energy of the path's end less that of the reactants apart.", "eV": {"r²SCAN+rVV10": -1.12, "CCSD(T) on a cluster": -0.95, "HSE06-D3(BJ)": -0.99, "rev-vdW-DF2": -1.1, "RPBE": -1.2, "ωB97M-V": -0.93}, "agreement": "The slab's 4 methods with dispersion agree on the sign, and span 0.19 eV, or 17% of r²SCAN+rVV10's value. RPBE, without dispersion, has the same sign as r²SCAN+rVV10.", "zero_point_term_to_add_eV": {"r²SCAN+rVV10": 0.17}}, {"quantity": "desorption energy of what leaves", "definition": "The energy of the products apart less that of the path's end. It includes the surface's relaxation afterwards, and no barrier to it was searched for.", "eV": {"r²SCAN+rVV10": 0.18, "CCSD(T) on a cluster": 0.19, "HSE06-D3(BJ)": 0.21, "rev-vdW-DF2": 0.19, "RPBE": -0.07, "ωB97M-V": 0.2}, "agreement": "The slab's 4 methods with dispersion agree on the sign, and span 0.03 eV, or 17% of r²SCAN+rVV10's value. RPBE, without dispersion, has the opposite sign to r²SCAN+rVV10.", "zero_point_term_to_add_eV": {"r²SCAN+rVV10": -0.03}}], "notes": ["In the potential, 10 of the 10 paths that were found reached the product with no saddle.", "No rate is given, since the barrier or the vibrations that were calculated don't support one."], "states": {"about": "All of these are r²SCAN+rVV10's, unless a key names another method. An atom's number is its place in the cell, and a bonded neighbour is any atom within about 1.3 times the sum of the covalent radii, which at a saddle can be a mere contact. Energies count from the surface before the step, with any arriving gas far away. An imaginary wavenumber is from DFT's curvature along a direction that the optimiser's model gave, so its size is a lower limit. Stiff vibrations are the harmonic ones above 1300 cm⁻¹, of the atoms around the reacting bonds alone. Atoms' moments are Hirshfeld's. A slab's gap and edges are those of the whole thin slab at its k-points, surface states and underside included, so they aren't the material's own. Those points omit Γ, so they can overstate even the slab's gap, and serve only to compare states. Where a molecule has no bound empty level, its LUMO is a state of its box. The dipole is the whole cell's, and is positive where its positive end is on top.", "in_order": [{"state": "the surface before the step", "is": "a minimum", "lengths_Å": {"C6–Cl120": 1.84}, "bonded_neighbours_Å": {"C6": "Cl120 1.84, Si20 1.89, Si17 1.89, Si16 1.89", "Cl120": "C6 1.84"}, "bader_charges_e": {"C6": -1.93, "Cl120": -0.34}, "gap_eV": {"r²SCAN+rVV10": 3.16, "HSE06-D3(BJ)": 3.76}, "band_edges_from_the_vacuum_eV": {"r²SCAN+rVV10": {"highest_filled": -4.65, "lowest_empty": -1.48}, "HSE06-D3(BJ)": {"highest_filled": -5.02, "lowest_empty": -1.27}}, "dipole_e_Å": 0.86}, {"state": "the arriving gas", "is": "an atom of H", "bonded_neighbours_Å": {"H121": "none"}, "bader_charges_e": {"H121": 0.0}, "moments_muB": {"molecule": 1.0, "H121": 1.0}}, {"state": "the path's start", "is": "a minimum", "energy_eV": -0.04, "lengths_Å": {"H121–Cl120": 2.62, "C6–Cl120": 1.84}, "bonded_neighbours_Å": {"C6": "Cl120 1.84, Si17 1.89, Si20 1.89, Si16 1.89", "Cl120": "C6 1.84", "H121": "none"}, "bader_charges_e": {"C6": -1.93, "Cl120": -0.35, "H121": 0.0}, "moments_muB": {"cell": 1.0, "H121": 0.93}, "gap_eV": {"r²SCAN+rVV10": 2.0, "HSE06-D3(BJ)": 3.39}, "dipole_e_Å": 0.83}, {"state": "the saddle", "is": "a saddle", "energy_eV": -0.02, "lengths_Å": {"H121–Cl120": 1.97, "C6–Cl120": 1.9}, "angles_deg": {"C6–Cl120–H121": 178}, "imaginary_wavenumber_per_cm": 346, "bonded_neighbours_Å": {"C6": "Si17 1.88, Si20 1.88, Si16 1.88, Cl120 1.90", "Cl120": "C6 1.90", "H121": "none"}, "bader_charges_e": {"C6": -1.98, "Cl120": -0.33, "H121": 0.01}, "moments_muB": {"cell": 1.0, "H121": 0.74, "C6": 0.11}, "gap_eV": {"r²SCAN+rVV10": 1.68, "HSE06-D3(BJ)": 2.44}, "dipole_e_Å": 0.8}, {"state": "the path's end", "is": "a minimum", "energy_eV": -1.12, "lengths_Å": {"H121–Cl120": 1.28, "C6–Cl120": 3.05}, "stiff_vibrations_per_cm": [2905], "bonded_neighbours_Å": {"C6": "Si16 1.84, Si20 1.84, Si17 1.84", "Cl120": "H121 1.28", "H121": "Cl120 1.28"}, "bader_charges_e": {"C6": -2.31, "Cl120": -0.29, "H121": 0.27}, "moments_muB": {"cell": 1.0, "C6": 0.56}, "gap_eV": {"r²SCAN+rVV10": 1.24, "HSE06-D3(BJ)": 1.87}, "dipole_e_Å": 1.24}, {"state": "the surface after the step", "is": "a minimum", "bonded_neighbours_Å": {"C6": "Si20 1.84, Si16 1.84, Si17 1.84"}, "bader_charges_e": {"C6": -2.32}, "moments_muB": {"cell": 1.0, "C6": 0.59}, "gap_eV": {"r²SCAN+rVV10": 1.31, "HSE06-D3(BJ)": 1.95}, "band_edges_from_the_vacuum_eV": {"r²SCAN+rVV10": {"highest_filled": -4.27, "lowest_empty": -2.97}, "HSE06-D3(BJ)": {"highest_filled": -4.64, "lowest_empty": -2.69}}, "dipole_e_Å": 1.06}, {"state": "the leaving gas", "is": "a molecule of HCl", "lengths_Å": {"H121–Cl120": 1.28}, "stiff_vibrations_per_cm": [2971], "bonded_neighbours_Å": {"Cl120": "H121 1.28", "H121": "Cl120 1.28"}, "bader_charges_e": {"Cl120": -0.29, "H121": 0.29}, "homo_lumo_gap_eV": {"r²SCAN+rVV10": 7.77, "HSE06-D3(BJ)": 8.28}}]}, "structures": {"about": "Positions in Å of the reacting groups and the atoms that hold them, with the vacuum along +z. The slab is periodic in its plane, so two bonded atoms may be printed a cell apart. The minima and saddles are r²SCAN+rVV10's.", "the path's start": "C6 3.55 3.08 15.61; Si16 4.45 1.52 15.04; Si17 1.75 3.07 15.04; Si20 4.45 4.63 15.04; Cl120 3.55 3.08 17.46; H121 3.96 2.67 20.01", "the saddle": "C6 3.55 3.08 15.60; Si16 4.45 1.52 15.04; Si17 1.75 3.07 15.04; Si20 4.45 4.63 15.04; Cl120 3.55 3.08 17.49; H121 3.56 3.02 19.46", "the path's end": "C6 3.55 3.07 15.48; Si16 4.45 1.52 15.05; Si17 1.76 3.07 15.05; Si20 4.45 4.63 15.05; Cl120 3.49 3.11 18.52; H121 3.46 3.13 19.81"}, "run_times": ["relaxations with the learned potential PET-MAD and D3(BJ) (120 atoms): 26 s on 8 vCPUs (Intel Xeon).", "search for the step's paths with the learned potential PET-MAD and D3(BJ) (121 atoms): 279 s on 16 vCPUs (AMD EPYC).", "r²SCAN+rVV10 relaxation in our DFT code, with the learned potential PET-MAD choosing the steps, 2 runs (119 to 120 atoms): 34 to 107 s each on 16 vCPUs (AMD EPYC).", "r²SCAN+rVV10 single point in our DFT code, with a search for lower electronic states, 5 runs (119 to 121 atoms): 58 to 187 s each on 16 vCPUs (AMD EPYC).", "r²SCAN+rVV10 relaxation of a molecule in our DFT code, with the learned potential PET-MAD choosing the steps, 2 runs (1 to 2 atoms): 15 to 35 s each on 8 vCPUs (AMD EPYC).", "r²SCAN+rVV10 single point of a molecule in our DFT code, with a search for lower electronic states, 2 runs (1 to 2 atoms): 14 to 34 s each on 8 vCPUs (AMD EPYC).", "r²SCAN+rVV10 search for saddles and their ends in our DFT code, with the learned potential PET-MAD choosing the steps (121 atoms): 948 s on 16 vCPUs (AMD EPYC).", "rev-vdW-DF2 single point of a molecule in our DFT code, with a search for lower electronic states, 2 runs (1 to 2 atoms): 9 to 10 s each on 8 vCPUs (AMD EPYC).", "RPBE single point of a molecule in our DFT code, with a search for lower electronic states, 2 runs (1 to 2 atoms): 5 to 7 s each on 8 vCPUs (AMD EPYC).", "HSE06-D3(BJ) single point of a molecule in our DFT code, with a search for lower electronic states, 2 runs (1 to 2 atoms): 8 to 10 s each on 8 vCPUs (AMD EPYC).", "ωB97M-V single point of a molecule in our DFT code, with a search for lower electronic states, 2 runs (1 to 2 atoms): 18 to 25 s each on 8 vCPUs (AMD EPYC).", "rev-vdW-DF2 single point in our DFT code, with a search for lower electronic states (120 atoms): 69 s on 16 vCPUs (AMD EPYC).", "RPBE single point in our DFT code, with a search for lower electronic states (120 atoms): 36 s on 16 vCPUs (AMD EPYC).", "HSE06-D3(BJ) single point in our DFT code, with a search for lower electronic states (120 atoms): 16 s on one H200.", "ωB97M-V single point in our DFT code, with a search for lower electronic states (120 atoms): 36 s on one H200.", "rev-vdW-DF2 single points on 4 structures in our DFT code, with a search for lower electronic states (121 atoms): 351 s on 16 vCPUs (AMD EPYC).", "RPBE single points on 4 structures in our DFT code, with a search for lower electronic states (121 atoms): 266 s on 16 vCPUs (AMD EPYC).", "HSE06-D3(BJ) single points on 4 structures in our DFT code, with a search for lower electronic states (121 atoms): 55 s on one H200.", "ωB97M-V single points on 4 structures in our DFT code, with a search for lower electronic states (121 atoms): 1,276 s on one H200.", "r²SCAN+rVV10 force constants by finite differences in our DFT code, 5 runs (119 to 121 atoms): 273 to 1,105 s each on 16 vCPUs (AMD EPYC, Intel Xeon).", "r²SCAN+rVV10 force constants by finite differences in our DFT code, 2 runs (1 to 2 atoms): 21 to 24 s each on 8 vCPUs (AMD EPYC).", "single points of a molecule or a capped cluster in HSE06-D3(BJ), ωB97M-V, r²SCAN+rVV10, in a triple-zeta basis, in our DFT code, 7 runs (1 to 15 atoms): 3 to 29 s each on 8 vCPUs (AMD EPYC, Intel Xeon).", "CCSD(T) of a molecule or a capped cluster in a triple-zeta basis, with MP2 in a quadruple-zeta one, in our DFT code, 7 runs (1 to 15 atoms): 2 to 381 s each on 8 vCPUs (AMD EPYC, Intel Xeon)."]}